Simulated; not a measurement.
{"formula": "La2MgMoO6", "space_group": "P-1", "property": "relaxed structure and formation energy", "method": {"name": "r²SCAN+U (U = 2.7 eV on Mo)", "program": "our DFT code", "known_error": "On oxides and halides with a U in our tests, it missed measured formation enthalpies by 0.03 eV per atom and volumes by 1% on average. Its competing phases and elements may have used any of our builds. Put on one zero, their energies agreed within 0.13 meV per atom in nine of ten, but about one magnetic run in fifty ended in another state."}, "notes": ["The hull is built from a list of measured and predicted phases of these elements, in the same method. Most of those were relaxed by a learned potential and then loosely by DFT, which in a few left the potential's cell as it was.", "The energies of the metals with a U, and of O₂, F₂ and Cl₂, each have a shift that is fitted to measured formation enthalpies.", "A label such as O1 counts that element's sites, in the structure's order.", "The formation energy is relative to double hcp La, hcp Mg, Mo's fitted energy and O₂'s fitted energy.", "In r²SCAN+U, our DFT code puts Mo₂O₃, of which our lists have no measured sample, 0.2 eV per Mo below a mixture of Mo and MoO₂, with the metal at its fitted energy. VASP, whose U acts on other orbitals, puts it 0.1 eV above. So the energy of a reaction in which trivalent Mo changes its valence is unsure by a few tenths of an eV per Mo, which can bear on the energy above the hull. The U also works against Mo–Mo bonds, and removes the pairs of MoO₂'s measured structure.", "Its gap is called direct or indirect in the zone of the magnetic cell, which is twice as large as the crystal's primitive cell and folds its bands.", "The gap in r²SCAN+U may be too narrow, but a U on Mo or W can also open a gap in a crystal that is really a metal.", "r²SCAN+U can choose the wrong magnetic order, or give one to a crystal that really has none."], "caution": "Some of these results are doubtful; see the notes after them.", "values": {"formation_energy_eV_per_atom": -3.183, "energy_above_hull_meV_per_atom": 0, "band_gap_eV": 1.56, "gap_is_direct": false, "least_direct_gap_eV": 1.57, "density_g_per_cm3": 6.47, "volume_Å3_per_atom": 12.68, "magnetic_order": "antiferromagnetic", "kind_of_order_is_decided_in_this_method": true, "net_moment_μB_per_formula_unit": 0.0, "dimensions_of_bonding": 3, "is_polar": false, "nearest_neighbours_Å": {"Mo–O": 2.0, "Mg–O": 2.05, "La–O": 2.39}, "neighbours": {"La": "12 O at 2.39 to 3.31 Å [distorted LaO₁₂ cuboctahedron]", "Mg": "6 O (4 at 2.05 and 2 at 2.10 Å) [MgO₆ octahedron]", "Mo": "6 O (2 at 2.00, 2 at 2.01 and 2 at 2.08 Å) [MoO₆ octahedron, angles 86 to 94°]", "O1": "1 Mo at 2.00 Å, 1 Mg at 2.05 Å and 3 La (1 at 2.48, 1 at 2.55 and 1 at 3.12 Å)", "O2": "1 Mo at 2.01 Å, 1 Mg at 2.10 Å and 3 La (1 at 2.39, 1 at 2.84 and 1 at 2.90 Å)", "O3": "1 Mg at 2.05 Å, 1 Mo at 2.08 Å and 4 La (2 at 2.45 to 2.49 and 2 at 3.14 to 3.18 Å)"}, "shortest_distances_of_other_pairs_Å": {"La–Mg": 3.4, "La–Mo": 3.42, "La–La": 3.83, "Mg–Mo": 3.95}, "lowest_mixture_of_other_formulas": [{"formula": "La5Mo2O12", "space_group": "C2", "share_of_atoms": 0.633, "formation_energy_eV_per_atom": -3.273, "structure_is_by_analogy": true}, {"formula": "MgO", "space_group": "Fm-3m", "share_of_atoms": 0.2, "formation_energy_eV_per_atom": -3.047, "structure_is_from": "the Materials Project"}, {"formula": "LaMoO3", "space_group": "Pnma", "share_of_atoms": 0.167, "formation_energy_eV_per_atom": -2.956, "structure_is_by_analogy": true}], "energy_above_that_mixture_meV_per_atom": -8}, "structure": {"cell": {"a": 5.607, "b": 5.604, "c": 5.598, "alpha": 90.17, "beta": 118.8, "gamma": 119.79}, "sites": [["La", "2i", 0.4898, 0.7377, 0.2357], ["Mg", "1a", 0, 0, 0], ["Mo", "1g", 0, 0.5, 0.5], ["O", "2i", 0.0138, 0.6993, 0.8088], ["O", "2i", 0.0888, 0.8392, 0.3488], ["O", "2i", 0.4966, 0.3063, 0.1987]], "relaxed_in": "r²SCAN+U (U = 2.7 eV on Mo)", "before_relaxation": {"source": "a calculated one from the Alexandria database", "space_group": "P-1", "cell": {"a": 5.67, "b": 5.673, "c": 5.678, "alpha": 90.42, "beta": 118.91, "gamma": 119.83}, "sites": [["La", "2i", 0.4866, 0.7341, 0.2317], ["Mg", "1a", 0, 0, 0], ["Mo", "1g", 0, 0.5, 0.5], ["O", "2i", 0.0092, 0.693, 0.8118], ["O", "2i", 0.0963, 0.8465, 0.3568], ["O", "2i", 0.4956, 0.3091, 0.1909]]}}, "notes_on_the_results": {"notes": ["DFT reaches this structure both by itself and after a learned potential has taken the relaxation's first steps. Its relaxation looked for no distortion of lower symmetry, except any that an order of spins or orbitals brings. A separate calculation of its harmonic phonons, in the same method, gave an imaginary mode. That may mean that the crystal would distort at 0 K, but in a metal or a magnet it can also be only an error of that calculation. These values are for the structure as given.", "Through its 12 O, La shares faces with 6 La, 4 Mg and 4 Mo, and corners with 12 La. Through its 6 O, Mg shares faces with 8 La, and corners with 6 Mo. Through its 6 O, Mo shares faces with 8 La, and corners with 6 Mg.", "Learned potentials relaxed some other structures of this formula and put them higher, and DFT didn't calculate them, so one may still be lower.", "Occupations of the d shells' natural orbitals, out of 1 for each spin, with U = 2.7 eV on Mo: Mo, majority 0.97 × 2, 0.38, 0.34, 0.27 and minority 0.34, 0.32, 0.22, 0.17 × 2.", "The electrons with a U may settle in several states, and this is the lowest that a search found in this cell."]}, "run_times": {"relaxation_and_ground_state": ["The learned potential PET-MAD, first guess at the structure, which DFT may not use (10 atoms): 16 s on 4 vCPUs (Intel Xeon).", "Our DFT code, r²SCAN+U single point, 8 runs: from 9 s (10 atoms, 4×4×4 k-mesh, light settings) to 18 s (10 atoms, 80 k-points, spin-polarised) on 4 vCPUs (AMD EPYC), summing to 1.9 min.", "Our DFT code, r²SCAN+U single point, 8 runs (20 atoms, spin-polarised): from 7 s (32 k-points, light settings) to 19 s (196 k-points) on 16 vCPUs, summing to 75 s.", "Our DFT code, r²SCAN+U search for the lowest filling of the orbitals, 3 runs (spin-polarised, light settings): from 13 s (20 atoms, 12 k-points) to 77 s (10 atoms, 3×3×3 k-mesh) on 4 vCPUs (AMD EPYC), summing to 2.5 min.", "Our DFT code, r²SCAN+U relaxation, 4 runs (10 atoms, spin-polarised): from 16 s (48 k-points, 6 steps) to 27 s (392 k-points, 2 steps) on 16 vCPUs (AMD EPYC), summing to 94 s.", "Our DFT code, r²SCAN+U single point with band energies, 2 runs (20 atoms, 196 k-points, spin-polarised): 18 s (bands at 51 k-points) and 39 s (bands at 142 k-points) on 16 vCPUs (AMD EPYC).", "Together these used 79 vCPU-minutes."]}}